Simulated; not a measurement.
{"formula": "Ti2VAuN", "space_group": "P4/mmm", "property": "Bader charges", "method": {"name": "r²SCAN, with Bader's analysis of the density", "program": "our DFT code", "known_error": "In our tests on over 100 crystals, our DFT code's and VASP's mean charges of an element differed by 0.01 e in the median, and by about 0.3 e at most, in perchlorates, where our DFT code's match a calculation with all the electrons."}, "notes": ["A Bader charge is not an oxidation state: in a salt it's usually smaller, and in an alloy it also counts how the atoms share the space.", "Our own script averages the atoms' charges, and gives any maximum of the density on a bond between two like atoms of a non-metal or metalloid to those atoms.", "Electrons between the atoms, as in an electride, count as an atom's unless the density has a maximum there.", "The values leave out spin–orbit coupling.", "The remaining notes are on the crystal's structure and ground state.", "r²SCAN can give a metal moments that are too large, or that the real one lacks, and can choose the wrong order."], "structure": {"cell": {"a": 4.119, "c": 3.995}, "sites": [["Ti", "2e", 0, 0.5, 0.5], ["V", "1a", 0, 0, 0], ["Au", "1c", 0.5, 0.5, 0], ["N", "1b", 0, 0, 0.5]], "relaxed_in": "r²SCAN", "starting_structure": "a calculated one from the Alexandria database"}, "values": {"mean_charges_e": {"Ti": 1.52, "V": 1.1, "Au": -2.19, "N": -1.95}, "mean_basin_volumes_Å3": {"Ti": 9.7, "V": 10.8, "Au": 26.8, "N": 10.8}}, "ground_state": {"method": "r²SCAN", "program": "our DFT code", "energy_above_hull_meV_per_atom": 0, "magnetic_order": "antiferromagnetic"}, "run_times": {"this_property": ["Our DFT code, r²SCAN single point with Bader charges (10 atoms, 648 k-points, spin-polarised): 61 s on 4 vCPUs (AMD EPYC)."]}}